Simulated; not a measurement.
{"formula": "Ca10Pt7Si3", "space_group": "P6_3/mcm", "property": "Bader charges", "method": {"name": "r²SCAN, with Bader's analysis of the density", "program": "our DFT code", "known_error": "In our tests on over 100 crystals, our DFT code's and VASP's mean charges of an element differed by 0.01 e in the median, and by about 0.3 e at most, in perchlorates, where our DFT code's match a calculation with all the electrons."}, "notes": ["Sites are numbered by element in the order of the structure's list, and are given only where an element's atoms differ by 0.05 e or more.", "A Bader charge is not an oxidation state: in a salt it's usually smaller, and in an alloy it also counts how the atoms share the space.", "Our own script averages the atoms' charges, and gives any maximum of the density on a bond between two like atoms of a non-metal or metalloid to those atoms.", "Electrons between the atoms, as in an electride, count as an atom's unless the density has a maximum there.", "The values leave out spin–orbit coupling."], "structure": {"cell": {"a": 8.754, "c": 13.852}, "sites": [["Ca", "4c", "1/3", "2/3", 0.25], ["Ca", "4d", "1/3", "2/3", 0], ["Ca", "12k", 0.2592, 0, 0.1071], ["Pt", "2a", 0, 0, 0.25], ["Pt", "12k", 0.4078, 0, 0.5977], ["Si", "6g", 0.7145, 0, 0.25]], "relaxed_in": "r²SCAN", "starting_structure": "a measured one from the Crystallography Open Database"}, "values": {"mean_charges_e": {"Ca": 1.36, "Pt": -2.02, "Si": 0.21}, "charges_of_unlike_sites_e": {"Ca1": 1.4, "Ca2": 1.32, "Ca3": 1.35, "Pt1": -1.83, "Pt2": -2.05}, "mean_basin_volumes_Å3": {"Ca": 14.6, "Pt": 36.1, "Si": 20.0}, "electrons_outside_the_atoms_per_formula_unit": 0.03}, "ground_state": {"method": "r²SCAN", "program": "our DFT code", "energy_above_hull_meV_per_atom": 0, "magnetic_order": "none"}, "notes_on_the_results": {"notes": ["The density has maxima away from the nuclei, whose 0.03 electrons per formula unit belong to no atom."]}, "run_times": {"this_property": ["Our DFT code, r²SCAN single point with Bader charges (40 atoms, 144 k-points): 51 s on 16 vCPUs (AMD EPYC)."]}}